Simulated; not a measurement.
{"formula": "Fe4O5F3", "space_group": "Pc", "property": "altermagnetism and spin splitting", "method": {"name": "r²SCAN+U (U = 2.5 eV on Fe)", "program": "dft", "known_error": "Its classing of a given order agreed with a second analysis for all 137 antiferromagnets in our tests, so it is as sure as the calculated order and structure."}, "notes": ["The remaining notes are on the crystal's structure and ground state.", "In our tests on oxides, the gap in r²SCAN with a U missed measured ones by 0.5 eV on average, and was about as often too wide as too narrow.", "r²SCAN+U can choose the wrong magnetic order, or give one to a crystal that really has none."], "caution": "The crystal's structure or ground state is in some doubt; see the notes after the results.", "structure": {"cell": {"a": 5.516, "b": 4.59, "c": 10.162, "beta": 95.41}, "sites": [["Fe", "2a", 0, 0.1961, 0], ["Fe", "2a", 0.2422, 0.26, 0.7619], ["Fe", "2a", 0.4845, 0.2761, 0.5219], ["Fe", "2a", 0.7356, 0.2214, 0.2438], ["O", "2a", 0.2232, 0.0657, 0.5972], ["O", "2a", 0.2629, 0.435, 0.9264], ["O", "2a", 0.4987, 0.4598, 0.6936], ["O", "2a", 0.7173, 0.0453, 0.0783], ["O", "2a", 0.9842, 0.0403, 0.8255], ["F", "2a", -0.0029, 0.4566, 0.1727], ["F", "2a", 0.4778, 0.0541, 0.3424], ["F", "2a", 0.7702, 0.4508, 0.429]], "relaxed_in": "r²SCAN+U (U = 2.5 eV on Fe)", "starting_structure": "a calculated one from the Materials Project"}, "values": {"is_altermagnet": false, "largest_spin_moment_within_a_sphere_μB": 3.92, "best_other_order_less_best_altermagnet_meV_per_magnetic_atom": -8.6}, "ground_state": {"method": "r²SCAN+U", "program": "dft", "energy_above_hull_meV_per_atom": 71, "magnetic_order": "antiferromagnetic"}, "notes_on_the_results": {"notes": ["In the calculated order, spins are opposed in all of the Fe2–Fe3 pairs at 2.89 Å and in all of the Fe1–Fe4 pairs at 2.99 Å. An element's sites are numbered as they come in the structure. The real crystal's pattern can be another.", "It isn't an altermagnet, since a translation takes one spin's atoms to the other's, which makes the two spins' bands the same at every k-point. Of the orders that were searched, the best altermagnet lies 8.6 meV per Fe higher.", "The remaining notes are on the crystal's structure and ground state.", "Another structure of this formula, one from the Materials Project in space group Amm2, lies 5 meV per atom below the crystal."]}}